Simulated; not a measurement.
{"formula": "CrPt6Cu5", "space_group": "Immm", "property": "electric field gradients and quadrupole couplings", "method": {"name": "r²SCAN", "program": "dft", "known_error": "These runs use the DFT code's usual PAW data, as the ground state did."}, "notes": ["The gradients are for atoms at rest. Vzz is the tensor's principal value of largest size. A coupling is the size of eQVzz/h, for the isotope's tabulated quadrupole moment Q (Stone, IAEA, INDC(NDS)-0833, 2021). A site's number counts its element's sites in the structure's order.", "Spin–orbit coupling is left out, which can move the gradients at and beside Pt. In our tests it moved some heavy elements' by next to nothing, and Bi's in Bi₂Se₃ by over half.", "The gradients are those of the magnetic state, whose order, uneven filling of the orbitals or slight distortion can give a site a gradient or an asymmetry that the structure's symmetry forbids. Where it makes a site's atoms differ, the largest is given. An NQR line leaves out the hyperfine field of that order, which would split it.", "The remaining notes are on the crystal's structure and ground state.", "r²SCAN puts the magnetic metals Cr, Fe and Co too low in energy beside many of their compounds, so one that has been made can seem unstable, most of all where that element is among its competing phases.", "r²SCAN can give a metal moments that are too large, or that the real one lacks, and can choose the wrong order."], "caution": "Some of these results are doubtful; see the notes after them.", "values": {"sites": {"Cr": {"Vzz_1e21_V_per_m2": 0.21, "asymmetry": 0.52, "isotope": "53Cr", "quadrupole_coupling_size_MHz": 0.748, "highest_NQR_line_MHz": 0.391}, "Pt1": {"Vzz_1e21_V_per_m2": 11.2, "asymmetry": 0.64, "Vzz_axis": "along b"}, "Pt2": {"Vzz_1e21_V_per_m2": 8.05, "asymmetry": 0.34}, "Cu1": {"Vzz_1e21_V_per_m2": 1.46, "asymmetry": 0.19, "isotope": "63Cu", "quadrupole_coupling_size_MHz": 7.75, "highest_NQR_line_MHz": 3.9}, "Cu2": {"Vzz_1e21_V_per_m2": -0.4, "asymmetry": 0.63, "isotope": "63Cu", "quadrupole_coupling_size_MHz": 2.15, "highest_NQR_line_MHz": 1.15}, "Cu3": {"Vzz_1e21_V_per_m2": -1.53, "asymmetry": 0.59, "isotope": "63Cu", "quadrupole_coupling_size_MHz": 8.16, "highest_NQR_line_MHz": 4.31}}}, "structure": {"cell": {"a": 3.887, "b": 7.179, "c": 11.693}, "sites": [["Cr", "2a", 0, 0, 0], ["Pt", "4h", 0, 0.2525, 0.5], ["Pt", "8l", 0, 0.2487, 0.1665], ["Cu", "2d", 0.5, 0, 0.5], ["Cu", "4i", 0, 0, 0.3336], ["Cu", "4j", 0.5, 0, 0.1687]], "relaxed_in": "r²SCAN", "starting_structure": "a calculated one from the Alexandria database"}, "ground_state": {"method": "r²SCAN", "program": "dft", "energy_above_hull_meV_per_atom": 11, "magnetic_order": "antiferromagnetic", "kind_of_order_is_decided_in_this_method": false}, "notes_on_the_results": {"notes": ["By Löwdin's projections in the DFT code, Pt1's d orbitals hold 9.09 electrons, and dxy + dx²−y² − (dxz + dyz)/2 − dz² is −0.09, with z along the axis of Vzz; Pt2's d orbitals hold 9.12 electrons, and dxy + dx²−y² − (dxz + dyz)/2 − dz² is −0.08, with z along the axis of Vzz. These counts move charge from anions to cations, so they compare only between sites with like neighbours, and to about 0.03 electron. A positive imbalance makes Vzz more positive, but uneven p orbitals, which aren't counted, often outweigh it.", "The gradient at Pt1 and Pt2 is what is left of large parts that cancel.", "At Cr, Cu1, Cu2 and Cu3, a coarser mesh of k-points may change the gradient by up to a quarter, or by 0.04 × 10²¹ V/m² where it is small.", "We haven't compared a gradient at Pt1 and Pt2 with measurement, so the known error doesn't cover it.", "The remaining notes are on the crystal's structure and ground state.", "The magnetic order is undecided, since the lowest states are too close to rank with confidence."]}, "run_times": {"this_property": ["r²SCAN single point with electric field gradients (24 atoms, 576 k-points, spin-polarised): 9.0 min on 16 vCPUs (Intel Xeon).", "r²SCAN single point with electric field gradients on a coarser k-mesh as a check (24 atoms, 320 k-points, spin-polarised): 10 min on 16 vCPUs (Intel Xeon).", "r²SCAN single point (24 atoms, 384 k-points, spin-polarised): 2.6 min on 16 vCPUs (AMD EPYC).", "Together these used 5.8 vCPU-hours."]}}